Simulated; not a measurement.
{"formula": "Sc3ZrFe", "space_group": "Pnma", "property": "relaxed structure and formation energy", "method": {"name": "r²SCAN", "program": "dft", "known_error": "On magnetic metals in our tests, it missed measured formation enthalpies by 0.08 eV per atom and volumes by 2% on average. Its competing phases and elements may have used any of our builds. Put on one zero, their energies agreed within 0.13 meV per atom in nine of ten, but about one magnetic run in fifty ended in another state."}, "notes": ["A learned potential took the relaxation's first steps, and DFT finished it. No distortion of lower symmetry was looked for, except any that an order of spins or orbitals brings, so the crystal may be unstable against one.", "The hull is built from a list of measured and predicted phases of these elements, in the same method. Most of those were relaxed by a learned potential and then loosely by DFT, which in a few left the potential's cell as it was.", "In our tests the cohesive energies of 22 transition metals missed by 0.4 eV per atom on average, and a compound carries its elements' errors in proportion.", "The states at the Fermi level are averaged over about 0.1 eV.", "A label such as Sc1 counts that element's sites, in the structure's order.", "The formation energy is relative to hcp Sc (ferromagnetic in r²SCAN, unlike the real metal; the moments lower that metal by about 40 meV per Sc atom), ω-Zr (lower in r²SCAN than its usual form) and ferromagnetic bcc Fe.", "Our list of phases has no other structure of this formula, so none was compared.", "r²SCAN puts the magnetic metals Cr, Fe and Co too low in energy beside many of their compounds, so one that has been made can seem unstable, most of all where that element is among its competing phases. In our tests, the formation energies of CoSb, Co₂P, Zr₂Co, HfCo₂, FeGe, FeSi and Cr₃Si lay about 0.1 to 0.2 eV per atom above measured ones, but those of Pt's alloys with Cr or Fe (CrPt₃, FePt, FePt₃ and Fe₃Pt) lay about as far below.", "r²SCAN can give a metal moments that are too large, or that the real one lacks, and can choose the wrong order."], "values": {"formation_energy_eV_per_atom": 0.102, "energy_above_hull_meV_per_atom": 169, "cohesive_energy_eV_per_atom": 4.39, "band_gap_eV": 0.0, "states_at_fermi_level_per_eV_per_atom": 0.75, "unenhanced_sommerfeld_coefficient_mJ_per_K2_per_mol_of_atoms": 1.76, "density_g_per_cm3": 4.46, "volume_Å3_per_atom": 20.97, "magnetic_order": "antiferromagnetic", "kind_of_order_is_decided_in_this_method": true, "net_moment_μB_per_formula_unit": 0.0, "dimensions_of_bonding": 3, "is_polar": false, "nearest_neighbours_Å": {"Sc–Fe": 2.58, "Zr–Fe": 2.96}, "neighbours": {"Sc1": "2 Fe at 2.59 Å (123° apart), 3 Zr (1 at 3.09, 1 at 3.22 and 1 at 3.33 Å) and 6 Sc (2 at 3.15, 2 at 3.18 and 2 at 3.26 Å)", "Sc2": "2 Fe at 2.58 and 2.78 Å, 6 Sc at 3.04 to 3.26 Å and 3 Zr (1 at 3.11, 1 at 3.22 and 1 at 3.25 Å)", "Zr": "2 Fe at 2.96 Å, 9 Sc at 3.09 to 3.33 Å and 2 Zr at 3.40 Å", "Fe": "6 Sc (2 at 2.58, 2 at 2.59 and 2 at 2.78 Å) and 2 Zr at 2.96 Å"}, "lowest_mixture_of_other_formulas": [{"formula": "Sc", "share_of_atoms": 0.531}, {"formula": "ScZrFe4", "space_group": "F-43m", "share_of_atoms": 0.3, "formation_energy_eV_per_atom": -0.211, "structure_is_from": "the Materials Project"}, {"formula": "ScZr8", "space_group": "P6/mmm", "share_of_atoms": 0.169, "formation_energy_eV_per_atom": -0.02, "structure_is_by_analogy": true}], "energy_above_that_mixture_meV_per_atom": 169}, "structure": {"cell": {"a": 5.762, "b": 9.071, "c": 8.026}, "sites": [["Sc", "4c", 0.2086, 0.25, 0.0388], ["Sc", "8d", 0.1191, 0.0297, 0.3345], ["Zr", "4c", 0.2321, 0.25, 0.6379], ["Fe", "4a", 0, 0, 0]], "relaxed_in": "r²SCAN", "before_relaxation": {"source": "a calculated one from the Alexandria database", "space_group": "Pnma", "cell": {"a": 5.7, "b": 9.002, "c": 8.074}, "sites": [["Sc", "4c", 0.2045, 0.25, 0.0386], ["Sc", "8d", 0.1241, 0.0321, 0.3363], ["Zr", "4c", 0.2289, 0.25, 0.6404], ["Fe", "4a", 0, 0, 0]]}}, "run_times": {"relaxation_and_ground_state": ["The learned potential PET-OMat, first guess at the structure, which DFT may not use (20 atoms): 10 s on 4 vCPUs (AMD EPYC).", "r²SCAN single point (20 atoms, 24 k-points, spin-polarised): 54 s on 4 vCPUs (Intel Xeon).", "r²SCAN single point, 25 runs: from 16 s (20 atoms, 120 k-points, light settings) to 3.2 min (40 atoms, 64 k-points, spin-polarised, light settings) on 16 vCPUs, summing to 38 min.", "r²SCAN relaxation, 5 runs (20 atoms, spin-polarised): from 71 s (90 k-points, 5 steps) to 2.9 min (72 k-points, 9 steps) on 16 vCPUs (Intel Xeon), summing to 9.5 min.", "r²SCAN single point, 2 runs (20 atoms, spin-polarised, light settings): 95 s (128 k-points) and 2.2 min (120 k-points) on 16 vCPUs (Intel Xeon).", "r²SCAN single point with band energies (20 atoms, 210 k-points, bands at 168 k-points, spin-polarised): 2.1 min on 16 vCPUs (Intel Xeon).", "Together these used 14 vCPU-hours."]}}